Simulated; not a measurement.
{"formula": "TiNbZnIn", "space_group": "Pmmm", "property": "relaxed structure and formation energy", "method": {"name": "r²SCAN", "program": "dft", "known_error": "On alloys and other crystals with few anions or none in our tests, it missed measured formation enthalpies by 0.05 eV per atom and volumes by 1.5% on average. Its competing phases and elements may have used any of our builds. Put on one zero, their energies agreed within 0.13 meV per atom in nine of ten, but about one magnetic run in fifty ended in another state."}, "notes": ["A learned potential took the relaxation's first steps, and DFT finished it. No distortion of lower symmetry was looked for, except any that an order of spins or orbitals brings, so the crystal may be unstable against one.", "The hull is built from a list of measured and predicted phases of these elements, in the same method. Most of those were relaxed by a learned potential and then loosely by DFT, which in a few left the potential's cell as it was.", "In our tests the cohesive energies of 22 transition metals missed by 0.4 eV per atom on average, and a compound carries its elements' errors in proportion.", "The states at the Fermi level are averaged over about 0.1 eV.", "Our list of phases has no other structure of this formula, so none was compared."], "structure": {"cell": {"a": 3.98, "b": 4.015, "c": 4.324}, "sites": [["Ti", "1a", 0, 0, 0], ["Nb", "1f", 0.5, 0.5, 0], ["Zn", "1g", 0, 0.5, 0.5], ["In", "1d", 0.5, 0, 0.5]], "relaxed_in": "r²SCAN", "before_relaxation": {"source": "a calculated one from the Alexandria database", "space_group": "Pmmm", "cell": {"a": 4.005, "b": 4.015, "c": 4.374}, "sites": [["Ti", "1a", 0, 0, 0], ["Nb", "1f", 0.5, 0.5, 0], ["Zn", "1g", 0, 0.5, 0.5], ["In", "1d", 0.5, 0, 0.5]]}}, "values": {"formation_energy_eV_per_atom": -0.189, "energy_above_hull_meV_per_atom": 39, "cohesive_energy_eV_per_atom": 3.94, "band_gap_eV": 0.0, "states_at_fermi_level_per_eV_per_atom": 0.52, "unenhanced_sommerfeld_coefficient_mJ_per_K2_per_mol_of_atoms": 1.23, "density_g_per_cm3": 7.71, "volume_Å3_per_atom": 17.27, "magnetic_order": "none", "dimensions_of_bonding": 3, "is_polar": false, "nearest_neighbours_Å": {"Ti–Nb": 2.83, "Zn–In": 2.83}, "neighbours": {"Ti": "4 Nb at 2.83 Å, 4 In at 2.94 Å and 4 Zn at 2.95 Å [cuboctahedron]", "Nb": "4 Ti at 2.83 Å, 4 Zn at 2.94 Å and 4 In at 2.95 Å [cuboctahedron]", "Zn": "4 In at 2.83 Å, 4 Nb at 2.94 Å and 4 Ti at 2.95 Å [cuboctahedron]", "In": "4 Zn at 2.83 Å, 4 Ti at 2.94 Å and 4 Nb at 2.95 Å [cuboctahedron]"}, "shortest_distances_of_other_pairs_Å": {"Ti–Ti": 3.98, "Nb–Nb": 3.98, "Zn–Zn": 3.98, "In–In": 3.98}, "lowest_mixture_of_other_formulas": [{"formula": "Nb6Zn7", "space_group": "R-3m", "share_of_atoms": 0.464, "formation_energy_eV_per_atom": -0.204, "structure_is_from": "the Materials Project"}, {"formula": "TiIn", "space_group": "P4/mmm", "share_of_atoms": 0.429, "formation_energy_eV_per_atom": -0.263, "structure_is_from": "the Materials Project"}, {"formula": "TiNbIn", "space_group": "P6_3/mmc", "share_of_atoms": 0.107, "formation_energy_eV_per_atom": -0.193, "structure_is_by_analogy": true}], "energy_above_that_mixture_meV_per_atom": 39}, "notes_on_the_results": {"notes": ["The formation energy is relative to ω-Ti (lower in r²SCAN than its usual form), bcc Nb, hcp Zn and tetragonal In.", "No lower state came from starting with parallel or opposed spins."]}, "run_times": {"relaxation_and_ground_state": ["The learned potential PET-MAD, first guess at the structure, which DFT may not use (4 atoms): 14 s on 4 vCPUs (AMD EPYC).", "r²SCAN single point, 12 runs: from 8 s (4 atoms, 490 k-points, light settings) to 24 s (8 atoms, 252 k-points, spin-polarised, light settings) on 4 vCPUs (AMD EPYC), summing to 2.7 min.", "r²SCAN relaxation (4 atoms, 560 k-points, 5 steps): 14 s on 4 vCPUs (AMD EPYC).", "r²SCAN relaxation (4 atoms, 2,904 k-points, 5 steps): 18 s on 16 vCPUs (AMD EPYC).", "r²SCAN single point with band energies (4 atoms, 588 k-points, bands at 498 k-points): 13 s on 4 vCPUs (AMD EPYC).", "Together these used 18 vCPU-minutes."]}}